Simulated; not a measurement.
{"formula": "C6H6NO5P", "space_group": "Fdd2", "property": "band gap", "method": {"name": "HSE06, without phonons or spin–orbit coupling, but for the values that name the coupling", "program": "dft", "known_error": "In our tests on crystals of molecules or rare-gas atoms, HSE06's gap was 2 to 4.6 eV narrower than our G₀W₀'s and 3.8 narrower than one measured band gap, though 0.3 above one edge of absorption."}, "notes": ["HSE06's band edges were sought on its k-mesh, at points where the ground state's bands lie at or near their edges, and where its own levels pointed to a narrower gap. So a place that symmetry doesn't fix is usually taken from those bands, and is only rough.", "Coordinates of k are in the reciprocal axes of the conventional cell."], "values": {"band_gap_eV": 4.71, "gap_type": "indirect, but nearly direct", "valence_top_at": "near k = (0.29, 0.16, 0.5)", "conduction_bottom_at": "zone-boundary point k = (1, 1, 0)", "least_direct_gap_eV": 4.72, "least_direct_gap_at": "zone-boundary point k = (0.5, 0.5, 0.5)", "band_gap_with_spin_orbit_eV": 4.71}, "structure": {"cell": {"a": 19.426, "b": 28.928, "c": 5.133}, "sites": [["C", "16b", 0.0037, 0.0899, 0], ["C", "16b", 0.0529, 0.0831, 0.2202], ["C", "16b", 0.0723, 0.121, 0.3674], ["C", "16b", 0.0798, 0.0398, 0.2828], ["C", "16b", 0.1067, 0.3242, 0.8795], ["C", "16b", 0.1255, 0.0349, 0.4903], ["H", "16b", 0.0359, 0.2487, 0.1741], ["H", "16b", 0.045, 0.4444, 0.233], ["H", "16b", 0.0544, 0.1559, 0.3313], ["H", "16b", 0.0648, 0.0099, 0.1692], ["H", "16b", 0.0713, 0.3242, 1.0433], ["H", "16b", 0.1195, 0.3957, 0.9181], ["P", "16b", 0.0908, 0.2283, 0.8266], ["O", "16b", 0.0085, 0.4488, 0.3746], ["O", "16b", 0.0208, 0.3725, 0.4465], ["O", "16b", 0.0261, 0.2196, 0.6769], ["O", "16b", 0.0797, 0.2308, 0.129], ["O", "16b", 0.1008, 0.4444, 0.027], ["N", "16b", 0.1161, 0.1153, 0.5654]], "relaxed_in": "r²SCAN+rVV10", "starting_structure": "a measured one from the Crystallography Open Database"}, "ground_state": {"method": "r²SCAN+rVV10", "program": "dft", "energy_above_hull_meV_per_atom": 198, "band_gap_eV": 3.55, "magnetic_order": "none"}, "notes_on_the_results": {"notes": ["Spin–orbit coupling doesn't change the gap in r²SCAN on this structure, and so is taken not to change HSE06's."]}, "run_times": {"this_property": ["HSE06 single point with band energies (76 atoms, 10 k-points, bands at 7 k-points): 2.2 min on 32 vCPUs (Intel Xeon).", "r²SCAN single point, 2 runs (76 atoms): 17 s (20 k-points) and 38 s (81 k-points) on 16 vCPUs (Intel Xeon).", "r²SCAN single point with band energies, 3 runs (76 atoms, 20 k-points): from 28 s (bands at 57 k-points) to 64 s (bands at 46 k-points) on 16 vCPUs, summing to 2.1 min.", "r²SCAN+SOC single point with band energies (76 atoms, 20 k-points, with a search for the band edges over many further k-points): 4.3 min on 16 vCPUs (Intel Xeon).", "Together these used 3.1 vCPU-hours.", "Of these, the runs added for a study of the band edges with spin–orbit coupling (methods run: r²SCAN, r²SCAN+SOC) used 2.0 vCPU-hours.", "A calculation may also rest on runs that weren't added for it."]}}